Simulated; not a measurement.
{"formula": "NaPtPb2", "space_group": "Cmcm", "property": "optical response and colour of a metal", "method": {"name": "r²SCAN", "program": "dft", "known_error": "In our tests on 21 metals, its reflectance near 633 nm missed the measured one by 4 percentage points in the median, but by 19 to 28 in copper, TiN and AuAl₂, and in an earlier test by 38 in VN."}, "notes": ["The spectrum is that of independent particles, without local fields or spin–orbit coupling. The free electrons' damping isn't calculated, but taken as 0.1 eV. The transitions between bands are smeared by 0.1 eV, and their lifetimes, which would smooth peaks and dips, are left out.", "A reflectance is a flat surface's at normal incidence, and the colour is that of its mirror reflection in daylight. They and ε are means over polarisations. The film is free-standing and has that mean ε, and the sunlight is AM1.5G. The sphere is far smaller than the wavelength, and a value for a range is a mean over photon energy.", "The lowest plasmon is taken as the first energy at which ε₁ rises through zero with an ε₂ under 2, or under 5 if that zero is sharp. The strongest peak of energy loss can lie far higher. Over 8 eV ε₁ often grazes zero, so the plasmon can be many eV wide, and another zero could have counted. Its energy hasn't been tested against measurement."], "structure": {"cell": {"a": 4.412, "b": 11.224, "c": 8.052}, "sites": [["Na", "4c", 0, 0.0661, 0.25], ["Pt", "4c", 0, 0.7891, 0.25], ["Pb", "8f", 0, 0.3565, 0.0449]], "relaxed_in": "r²SCAN", "starting_structure": "a calculated one from the Open Quantum Materials Database"}, "values": {"unscreened_plasma_energy_of_free_electrons_eV": 4.4, "least_unscreened_plasma_energy_over_polarisations_eV": 4.16, "polarisation_of_plasmon_and_onset": "along a", "lowest_plasmon_eV": 12.1, "interband_onset_eV": null, "reflectance_percent": {"450 nm": 50, "550 nm": 51, "633 nm": 55, "650 nm": 56}, "permittivity_at_633_nm": {"ε1": -5.0, "ε2": 15}, "interband_ε2": {"0.5 eV": 53, "0.75 eV": 52, "1 eV": 36, "1.25 eV": 26, "1.5 eV": 21, "2 eV": 14, "3 eV": 11, "5 eV": 6.6}, "plasmonic_quality_−ε1/ε2_at_633_nm": 0.34, "colour_CIELAB": {"L*": 77, "a*": 1, "b*": 2, "C*": 2}, "sunlight_absorbed_by_an_opaque_piece_percent": 40, "daylight_through_a_10_nm_film_percent": 32, "width_of_hyperbolic_range_eV": 0.0, "absorption_of_a_small_sphere_in_water_um2_per_um3": {"400 to 700 nm": 20, "700 to 1350 nm": 6.1}, "mean_interband_ε2_from_800_to_2500_nm": 37}, "ground_state": {"method": "r²SCAN", "program": "dft", "energy_above_hull_meV_per_atom": 0, "magnetic_order": "none"}, "notes_on_the_results": {"notes": ["The free electrons' plasma energy is 4.40 eV (4.7 along a, 4.2 along b and 4.3 along c). The plasmon is given for light polarised along a, where the crystal conducts best. That polarisation's ε₁ first rises through zero at 2.05 eV, but with an ε₂ of 14 that is too damped to count as a plasmon. The lowest zero that is sharp, or has little loss, is the plasmon at 12.10 eV.", "Up to 8 eV, the mean ε₂ of the transitions between bands has a local peak of 57 at 0.6 eV. For light polarised along a, the ε₂ of the transitions between bands is already over 1 at 0.3 eV, the lowest energy that is looked at, so no onset is given. A clear window, in which it stays under 1 just above the plasmon, is looked for only where the plasmon lies under 5 eV.", "At 633 nm, by axis, ε is −1.2 + 14i along a, −1.6 + 11i along b and −12 + 19i along c. Depending on the polarisation, it reflects 50% along a, 47% along b and 68% along c, a contrast of 21 points.", "The absorption of a small sphere of it in water has no strong, clear peak between 0.5 and 5 eV, but rises to 79 μm² per μm³ by 5 eV. The sphere's plasmon needs ε₁ near −3.5 and a small ε₂.", "From 2.06 eV to 3.49 eV, ε₁ is negative for one polarisation and positive for another. But to count as hyperbolic it has to be larger in size than ε₂ in both, and no such range is 0.05 eV wide. Within that stretch it comes nearest at 2.44 eV, where ε is 0.23 + 15i along a, 2.3 + 13i along b and −7.0 + 12i along c."]}, "run_times": {"this_property": ["r²SCAN single point with independent-particle optics (8 atoms, 288 k-points, 144-point k-mesh for the optics, 123 bands, k·p interpolation between the k-points): 1.8 min on 4 vCPUs (Intel Xeon)."]}}